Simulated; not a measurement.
{"formula": "CrSbTe4", "space_group": "C2/m", "property": "Mössbauer parameters", "of": {"nucleus": "121Sb"}, "method": {"name": "r²SCAN+rVV10", "program": "dft", "known_error": "In our tests its isomer shifts missed 16 measured ones by 0.5 mm/s on average, and its quadrupole couplings missed 83 measured ones of various elements, three of them Sb's, by 10% in the median."}, "notes": ["The parameters are for atoms at rest. Velocities are for the γ ray of 37.13 keV. The coupling is eQVzz, for the ground level's tabulated quadrupole moment Q of −543 mb (Stone, IAEA, INDC(NDS)-0833, 2021).", "The hyperfine field rests on the calculated magnetic order, leaves out its orbital and dipolar parts, and isn't given as a value. At Sb in Pd₂MnSb it was 15% too large (Phys. Rev. C 13, OSTI 7362589).", "The isomer shift is against InSb, from the density at the nucleus by a straight line that is fitted to the measured shifts of 16 sites. In our tests that line put InSb itself at +0.47 mm/s, and not at zero. How well it ranks similar crystals hasn't been tested.", "Spin–orbit coupling is left out, which can move the gradients at and beside Sb and Te. In our tests it moved some heavy elements' by next to nothing, and Bi's in Bi₂Se₃ by over half.", "The gradients are those of the magnetic state, whose order, uneven filling of the orbitals or slight distortion can give a site a gradient or an asymmetry that the structure's symmetry forbids.", "The remaining notes are on the crystal's structure and ground state.", "r²SCAN+rVV10 can give a metal moments that are too large, or that the real one lacks, and can choose the wrong order."], "structure": {"cell": {"a": 13.633, "b": 4.036, "c": 7.264, "beta": 119.93}, "sites": [["Cr", "2a", 0, 0, 0], ["Sb", "2d", 0, 0.5, 0.5], ["Te", "4i", 0.1409, 0, 0.8303], ["Te", "4i", 0.3727, 0, 0.7314]], "relaxed_in": "r²SCAN+rVV10", "starting_structure": "a calculated one from the Alexandria database"}, "values": {"sites": {"Sb": {"isomer_shift_mm_per_s": -3.12, "quadrupole_coupling_mm_per_s": -1.98, "Vzz_1e21_V_per_m2": 4.52, "asymmetry": 0.03, "Vzz_axis": "at 85° to its shortest bond (to Te)", "contact_hyperfine_field_T": null}}}, "ground_state": {"method": "r²SCAN+rVV10", "program": "dft", "energy_above_hull_meV_per_atom": 41, "magnetic_order": "antiferromagnetic"}, "notes_on_the_results": {"notes": ["At Sb the calculation gives a contact hyperfine field of size 111.1 T.", "By Löwdin's projections, Sb's valence shell holds 1.78 s and 2.88 p electrons, of which the p orbital along the axis of Vzz holds 0.94 electrons, and the two across it 0.97 each on average. These counts move charge from anions to cations, so they compare only between sites with like neighbours, and to about 0.03 electron. In our tests an imbalance of under 0.2 electron followed the gradient poorly. In a few test crystals an s electron was worth about −19 mm/s of shift, and a p electron +1."]}, "run_times": {"this_property": ["r²SCAN+rVV10 single point with electric field gradients, 2 runs (12 atoms, spin-polarised): 35 s (252 k-points) and 64 s (528 k-points) on 16 vCPUs (AMD EPYC).", "r²SCAN+rVV10 single point (12 atoms, 240 k-points, spin-polarised): 43 s on 16 vCPUs (AMD EPYC).", "Together these used 38 vCPU-minutes."]}}